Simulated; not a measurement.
{"formula": "Ag9AlS6", "space_group": "P1", "property": "electric field gradients and quadrupole couplings", "method": {"name": "r²SCAN", "program": "dft", "known_error": "In our tests on 74 crystals, 83 quadrupole couplings of various elements lay typically 10% from the measured ones, and within 25% four times in five, though small ones can be far off."}, "notes": ["The gradients are for atoms at rest. Vzz is the tensor's principal value of largest size. A coupling is the size of eQVzz/h, for the isotope's tabulated quadrupole moment Q (Stone, IAEA, INDC(NDS)-0833, 2021). A site's number counts its element's sites in the structure's order.", "The remaining notes are on the crystal's structure and ground state.", "r²SCAN puts Cu's and Ag's filled d levels too high, so such a compound's gap is typically 0.6 to 1.1 eV too narrow, and can close."], "caution": "The crystal's structure or ground state is in some doubt; see the notes after the results.", "values": {"sites": {"Ag1": {"Vzz_1e21_V_per_m2": 13.5, "asymmetry": 0.33}, "Ag2": {"Vzz_1e21_V_per_m2": -2.86, "asymmetry": 0.56}, "Ag3": {"Vzz_1e21_V_per_m2": 9.87, "asymmetry": 0.19}, "Ag4": {"Vzz_1e21_V_per_m2": 10.0, "asymmetry": 0.58}, "Ag5": {"Vzz_1e21_V_per_m2": 8.83, "asymmetry": 0.79}, "Ag6": {"Vzz_1e21_V_per_m2": 14.7, "asymmetry": 0.15}, "Ag7": {"Vzz_1e21_V_per_m2": 4.35, "asymmetry": 0.5}, "Ag8": {"Vzz_1e21_V_per_m2": -4.13, "asymmetry": 0.5}, "Ag9": {"Vzz_1e21_V_per_m2": -13.5, "asymmetry": 0.18}, "Al": {"Vzz_1e21_V_per_m2": 0.84, "asymmetry": 0.35, "Vzz_axis": "at 64° to its shortest bond (to S)", "isotope": "27Al", "quadrupole_coupling_size_MHz": 2.98, "highest_NQR_line_MHz": 0.872}, "S1": {"Vzz_1e21_V_per_m2": 3.38, "asymmetry": 0.24, "isotope": "33S", "quadrupole_coupling_size_MHz": 5.67, "highest_NQR_line_MHz": 2.86}, "S2": {"Vzz_1e21_V_per_m2": 1.34, "asymmetry": 0.65, "isotope": "33S", "quadrupole_coupling_size_MHz": 2.24, "highest_NQR_line_MHz": 1.2}, "S3": {"Vzz_1e21_V_per_m2": 2.15, "asymmetry": 0.55, "isotope": "33S", "quadrupole_coupling_size_MHz": 3.6, "highest_NQR_line_MHz": 1.89}, "S4": {"Vzz_1e21_V_per_m2": 3.13, "asymmetry": 0.77, "isotope": "33S", "quadrupole_coupling_size_MHz": 5.26, "highest_NQR_line_MHz": 2.87}, "S5": {"Vzz_1e21_V_per_m2": 3.07, "asymmetry": 0.51, "isotope": "33S", "quadrupole_coupling_size_MHz": 5.15, "highest_NQR_line_MHz": 2.69}, "S6": {"Vzz_1e21_V_per_m2": -2.15, "asymmetry": 0.32, "isotope": "33S", "quadrupole_coupling_size_MHz": 3.61, "highest_NQR_line_MHz": 1.84}}}, "structure": {"cell": {"a": 7.706, "b": 7.653, "c": 7.661, "alpha": 59.17, "beta": 59.29, "gamma": 59.47}, "sites": [["Ag", "1a", 0, 0, 0], ["Ag", "1a", 0.0409, 0.5417, 0.2891], ["Ag", "1a", 0.0156, 0.9469, 0.4994], ["Ag", "1a", -0.0397, 0.4622, 0.7285], ["Ag", "1a", 0.2572, 0.1721, 0.0219], ["Ag", "1a", 0.4985, 0.5232, 0.9798], ["Ag", "1a", 0.3839, 0.5429, 0.5473], ["Ag", "1a", 0.6576, 0.8262, 0.9453], ["Ag", "1a", 0.8025, 0.3699, 0.2205], ["Al", "1a", 0.4961, 0.0123, 0.4496], ["S", "1a", 0.1361, 0.144, 0.5786], ["S", "1a", 0.2686, 0.7735, 0.1964], ["S", "1a", 0.601, 0.1223, 0.0885], ["S", "1a", 0.6101, 0.1422, 0.5645], ["S", "1a", 0.6387, 0.6508, 0.5661], ["S", "1a", 1.0465, 0.5757, 0.9243]], "relaxed_in": "r²SCAN", "starting_structure": "a calculated one from the Materials Project"}, "ground_state": {"method": "r²SCAN", "program": "dft", "energy_above_hull_meV_per_atom": 1, "magnetic_order": "none"}, "notes_on_the_results": {"notes": ["By Löwdin's projections, Al's p orbital along the axis of Vzz holds 0.56 electrons, and the two across it 0.58 each on average. These counts move charge from anions to cations, so they compare only between sites with like neighbours, and to about 0.03 electron. In our tests an imbalance of under 0.2 electron followed the gradient poorly.", "The remaining notes are on the crystal's structure and ground state.", "The crystal's relaxation moved far from the starting structure."]}, "run_times": {"this_property": ["r²SCAN single point with electric field gradients (16 atoms, 5×5×5 k-mesh): 27 s on 16 vCPUs (AMD EPYC).", "r²SCAN single point (16 atoms, 5×5×5 k-mesh): 31 s on 16 vCPUs (AMD EPYC).", "Together these used 15 vCPU-minutes."]}}